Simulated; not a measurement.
{"fragment": "MoO2F", "formula": "MoO2F", "face": "Mo(321)", "about": "Part of a network of reactions for the thermal atomic layer deposition of Mo on itself. The slab was cut from the crystal at rev-vdW-DF2's lattice (a = 3.149 Å), and is 8.2 Å thick, with its lowest 45% of atoms held. It has narrow (110) terraces, between close-packed steps. In rev-vdW-DF2's tests of this slab with Cl, CO and an adatom, a finer k-mesh than the energies' moved an energy of adsorption by up to 0.02 eV (0.9%), a wider cell (where the site was the same) by 0.010 eV (0.5%), and more held layers by 0.007 eV (0.4%), where the percentages are of those energies' mean size.", "method": "Plane-wave PAW DFT. rev-vdW-DF2 made the structures and vibrations, from starts that learned potentials proposed, and r²SCAN+rVV10, optB88-vdW and RPBE are single points on those structures. optB88-vdW is close kin to rev-vdW-DF2, so their agreement shows little, and RPBE has no dispersion, so it binds large fragments too weakly. A star marks what is adsorbed. Each fragment is alone in its cell on a clean face, where a film that grows is crowded and rough. Energies are electronic, with no zero-point energy unless they say so. The slab is Mo66, with its lowest 30 atoms held, in a cell of 1.11 nm² by 25 Å, with a dipole correction. Its k-mesh is 2×2 shifted for structures and 3×3 for energies, which are extrapolated from a Gaussian smearing of 0.2 eV. Each energy had a search for lower electronic states. rev-vdW-DF2's also tested for a magnet, and the other methods have spin only where it found one. Free molecules and solids were relaxed in rev-vdW-DF2 too, in cells and meshes of their own, and each method has one cutoff for them and the slab. Atoms count as bonded within 1.22 times the sum of their covalent radii plus 0.1 Å, and hollows of different stacking aren't told apart. Wavenumbers are with the slab held still, so by the reduced mass the stretch of a bond to one of its atoms is too low, by up to about half where that atom is much the lighter.", "search": "The learned potential PET-MAD relaxed 112 starts, which were made by docking it at random sites. It then tried 64 changes to the lowest. Another learned potential relaxed 144 more starts. DFT relaxed 5 of the proposed structures.", "known_errors": ["Against 9 binding energies of H, O and small molecules on Ru, Rh and Ir, derived from measurements, the mean absolute error was 0.33 eV (29% of the mean size) in rev-vdW-DF2, 0.49 (43%) in r²SCAN+rVV10, 0.33 (29%) in optB88-vdW and 0.29 (25%) in RPBE. In rev-vdW-DF2, all of them were too strong. RPBE's error is mostly that of NH₃ and two alkanes, which it binds too weakly or not at all. In rev-vdW-DF2, 7 differences between them of over 0.2 eV (0.61 on average) were 25% off, and 100% had the right sign. So rev-vdW-DF2 missed our pass mark (0.2 eV and 25%, with differences under 50% off and 85% right in sign). Trends between faces are barely tested. No measured case had a halogen, a precursor or a large ligand, or was on Mo or a compound.", "In all 26 whole reactions that were checked against tabulated enthalpies (of metal halides, carbonyls and RuO₄), all four methods put the way from the gaseous precursor to the film too far uphill, by a mean 1.6 to 1.9 eV a molecule (47% to 57% of the mean size). Their spread doesn't show this error, and how it's shared among the steps is unknown.", "A random 75 early fragments were searched again, about three times as hard and from another seed. In rev-vdW-DF2 that found a state over 0.1 eV lower (3% of a mean formation energy) in 6 of them, by at most 0.8 eV. The larger ones among them had had about 50 to 65 starts on PET-MAD, where later ones have 112."], "first_starts_that_became_something_else_on_PET-MAD": {"MoO2* + F*": 10, "MoOF* + O*": 2}, "adsorption_energy_eV": {"reaction": "MoO2F(g) → MoO2F*", "unpaired_electrons_in_the_gas": 1, "rev-vdW-DF2": -6.21, "r²SCAN+rVV10": -6.66, "optB88-vdW": -6.14, "RPBE": -4.69, "range": "1.97 eV, 33% of their mean size (0.52 eV without RPBE)", "signs": "agree"}, "formation_energy_eV": {"reaction": "Mo(solid) + HF(g) + 2 H2O(g) → MoO2F* + 2.5 H2(g)", "rev-vdW-DF2": -4.36, "r²SCAN+rVV10": -4.62, "optB88-vdW": -4.61, "RPBE": -3.32, "range": "1.30 eV, 31% of their mean size (0.26 eV without RPBE)", "signs": "agree"}, "desorption": {"about": "Whole, by detailed balance with an ideal gas, assuming that every collision sticks with no barrier, on 15 sites a nm². It may react sooner. The adsorbate's atoms vibrate harmonically on a rigid slab, with imaginary modes and those under 50 cm⁻¹ raised to that, which understates the entropy of what is loosely bound.", "°C": [200, 300, 400], "rev-vdW-DF2_zero_point_change_on_adsorbing_eV": 0.03, "free_energy_of_adsorption_at_10_Pa_eV": {"rev-vdW-DF2": [-4.74, -4.44, -4.15], "r²SCAN+rVV10": [-5.19, -4.89, -4.6], "optB88-vdW": [-4.66, -4.36, -4.07], "RPBE": [-3.21, -2.92, -2.62]}, "log10_rate_constant_per_s": {"rev-vdW-DF2": [-46.6, -35.3, -27.3], "r²SCAN+rVV10": [-51.5, -39.2, -30.7], "optB88-vdW": [-45.8, -34.6, -26.7], "RPBE": [-30.4, -21.9, -15.9], "range": [21.1, 17.3, 14.8], "range_without_RPBE": [5.7, 4.6, 4.0]}}, "in_rev-vdW-DF2": {"bonded": "Mo to 6 Mo; O to 3 Mo; O to 2 Mo", "bonds_to_the_slab_Å": {"Mo1–Mo(s)": [2.52, 2.73, 2.89, 2.9, 3.02, 3.21], "O3–Mo(s)": [2.06, 2.11, 2.23], "O4–Mo(s)": [2.01, 2.01]}, "own_bonds_Å": {"Mo1–F2": 1.92, "Mo1–O3": 2.1, "Mo1–O4": 2.05}, "bader_charge_e": -1.73, "bader_charges_e": {"Mo1": 1.08, "F2": -0.64, "O3": -1.11, "O4": -1.07}, "work_function_eV": {"clean": 4.45, "with_it": 5.08}, "d_band_centre_of_the_bonded_atoms_when_clean_eV": -0.19, "largest_move_of_a_slab_atom_Å": 0.13, "wavenumbers_cm-1": "47 116 141 197 201 343 372 383 421 487 533 571", "poses_and_their_eV_above_it_on_the_structures_mesh": [["Mo to 6 Mo; O to 3 Mo; O to 2 Mo", 0.0], ["Mo to 6 Mo; F to 1 Mo; O to 3 Mo; O to 2 Mo", 0.1], ["Mo to 6 Mo; F to 1 Mo; O to 1 Mo; O to 2 Mo", 0.39], ["Mo to 5 Mo; F to 1 Mo; O to 2 Mo; O to 3 Mo", 0.4]], "structure_Å": "Mo1 0.00 0.00 0.88; F2 -0.52 0.89 2.50; O3 1.38 1.58 0.79; O4 -1.42 -1.36 1.44; Mo(s) -0.84 0.02 -1.49; Mo(s) 1.20 -1.90 -1.40; Mo(s) 2.17 0.43 -0.71; Mo(s) 0.10 2.44 -0.66; Mo(s) -2.82 -0.78 0.11; Mo(s) -0.76 -2.68 0.07; Mo(s) 3.03 2.88 0.02"}, "run_times": ["a search for a fragment's poses with the learned potential PET-MAD (70 atoms): 398 s on 16 vCPUs (Intel Xeon).", "relaxations with a learned potential, and not DFT (70 atoms): 17 s on one shared H100.", "rev-vdW-DF2 relaxation of a slab, 6 runs (66 to 70 atoms): 29 to 408 s each on 16 vCPUs (AMD EPYC, Intel Xeon).", "rev-vdW-DF2 single point on a slab, with a search for lower electronic states, 3 runs (66 to 70 atoms): 16 to 300 s each on 16 vCPUs (AMD EPYC).", "r²SCAN+rVV10 single point on a slab, with a search for lower electronic states, 2 runs (66 to 70 atoms): 117 to 130 s each on 16 vCPUs (AMD EPYC).", "optB88-vdW single point on a slab, with a search for lower electronic states, 2 runs (66 to 70 atoms): 36 to 49 s each on 16 vCPUs (AMD EPYC).", "RPBE single point on a slab, with a search for lower electronic states, 2 runs (66 to 70 atoms): 34 to 65 s each on 16 vCPUs (AMD EPYC).", "rev-vdW-DF2 force constants of an adsorbate by finite differences in the DFT code (70 atoms): 314 s on 16 vCPUs (AMD EPYC)."]}